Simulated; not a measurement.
{"formula": "LaPt3", "space_group": "R-3m", "property": "Bader charges", "method": {"name": "r²SCAN, with Bader's analysis of the density", "program": "our DFT code", "known_error": "In our tests on over 100 crystals, our DFT code's and VASP's mean charges of an element differed by 0.01 e in the median, and by about 0.3 e at most, in perchlorates, where our DFT code's match a calculation with all the electrons."}, "notes": ["Sites are numbered by element in the order of the structure's list, and are given only where an element's atoms differ by 0.05 e or more.", "A Bader charge is not an oxidation state: in a salt it's usually smaller, and in an alloy it also counts how the atoms share the space.", "Our own script averages the atoms' charges, and gives any maximum of the density on a bond between two like atoms of a non-metal or metalloid to those atoms.", "Electrons between the atoms, as in an electride, count as an atom's unless the density has a maximum there.", "The values leave out spin–orbit coupling."], "values": {"mean_charges_e": {"La": 1.64, "Pt": -0.55}, "charges_of_unlike_sites_e": {"La1": 1.73, "La2": 1.6, "Pt1": -0.65, "Pt2": -0.44, "Pt3": -0.57}, "mean_basin_volumes_Å3": {"La": 19.7, "Pt": 19.2}}, "structure": {"cell": {"a": 5.462, "c": 26.929}, "sites": [["La", "3a", 0, 0, 0], ["La", "6c", 0, 0, 0.1394], ["Pt", "3b", 0, 0, 0.5], ["Pt", "6c", 0, 0, 0.3325], ["Pt", "18h", 0.1654, 0.8346, 0.2494]], "relaxed_in": "r²SCAN", "starting_structure": "a calculated one from the Alexandria database"}, "ground_state": {"method": "r²SCAN", "program": "our DFT code", "energy_above_hull_meV_per_atom": 8, "magnetic_order": "none"}, "run_times": {"this_property": ["Our DFT code, r²SCAN single point with Bader charges (12 atoms, 500 k-points): 41 s on 4 vCPUs (AMD EPYC)."]}}